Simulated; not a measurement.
{"material": "amorphous La₀.₇Si₀.₃O₁.₄₁N₀.₁₆ on GaN", "family": "amorphous insulators on GaN and silicon carbide", "design": {"channel": "GaN", "host": "La", "guest": "Si", "share": 0.3, "nitrogen": 0.1}, "what": "one cell of amorphous La₀.₇Si₀.₃O₁.₄₁N₀.₁₆", "formula": "La28N6O57Si12", "method": "Quenched from the melt with the learned potential PET-MAD, which also gave the vibrations, and relaxed with its cell in r²SCAN (our DFT code). The gap with vibrations is from one snapshot, so its difference from the gap at rest is noisy. A gap is at Γ. It passes over one filled level for every 20 anions, and up to as many empty ones that are spread over fewer than ten atoms. The optical permittivity is from r²SCAN in VASP.", "check_against_measurements": {"summary": "Barriers for holes were compared with 18 photoemission values from three groups, mostly of simple oxides on GaN. A change of insulator within one group's values was 0.63 eV off, against 1.03 eV for predicting no change, but among the metal oxides alone it was hardly better than predicting no change. Barriers for electrons failed the same check (1.6 eV off, no better than no change), and oxynitrides, the interface's own dipole and the other properties are unchecked.", "properties": {"barrier for holes": {"bar": "missed, with an error in a change of 0.63 eV, where 0.5 was allowed and predicting no change gives 1.03", "least_change_taken_as_resolved": "0.65 eV"}}, "failed": {"barrier for electrons": "an error in a change of 1.63 eV, against a bar of 0.50 and 1.60 for predicting no change"}}, "known_limit": "Against 12 measured cases on GaN and SiC, ten of this method's conduction edges were within about 0.8 eV, as often high as low. MgO's was about 3 eV too low, and that of an oxide of Al and Ti 1.5 eV too high. So a change in the barrier for electrons between insulators was no better than predicting none.", "caveats": ["By our own rule, a cell is partly crystallised if its cations' strongest Bragg peak is over half a perfect crystal's. Glassy ones have 0.15 to 0.4 of it, and some lie between.", "The hybrid's gaps of these glasses can miss those of real films by about 2 eV either way. Silica's is 9.9 eV against a measured 8.9 (Afanas'ev and Stesmans, 2000), and MgO's barriers on GaN are 2.3 eV for holes and 0.1 for electrons, against a measured 1.2 and 2.8 (Supardan and colleagues, 2019)."], "quench_ps": 13.8, "partly_crystallised": false, "density_g_cm3": 5.227, "optical_permittivity_zz": 3.744, "gap_ev": {"r2scan": 3.316, "hse06": 4.246, "dielectric_dependent_pbe0": 5.12, "dielectric_dependent_pbe0_with_vibrations": 5.039}, "cations": {"La": {"anions_around": 6.679, "median_bond_angstrom": 2.483}, "Si": {"anions_around": 4.0, "median_bond_angstrom": 1.645}}, "largest_force_left_ev_angstrom": 0.039, "structure_from_learned_potential": {"lattice_angstrom": [[11.824, 0.0, 0.0], [0.0, 11.824, 0.0], [0.0, 0.0, 11.824]], "sites_fractional": [["O", 0.3847, 0.5671, 0.0677], ["O", 0.6763, 0.2557, 0.4022], ["Si", 0.6893, 0.5369, 0.2769], ["O", 0.8183, 0.3984, 0.8589], ["La", 0.6939, 0.5606, 0.8833], ["Si", 0.4094, 0.9007, 0.0929], ["N", 0.0233, 0.3454, 0.9709], ["La", 0.6635, 0.7573, 0.6526], ["O", 0.436, 0.3395, 0.0901], ["O", 0.973, 0.6437, 0.5672], ["La", 0.4252, 0.9431, 0.427], ["O", 0.0361, 0.8459, 0.6215], ["Si", 0.947, 0.7766, 0.5364], ["O", 0.8716, 0.9159, 0.1771], ["O", 0.9866, 0.7901, 0.4031], ["La", 0.0178, 0.1491, 0.9997], ["La", 0.378, 0.669, 0.8715], ["La", 0.1751, 0.9013, 0.9169], ["O", 0.6823, 0.7169, 0.0194], ["La", 0.0056, 0.5931, 0.3503], ["O", 0.8994, 0.0857, 0.6233], ["Si", 0.9409, 0.4441, 0.9118], ["Si", 0.8742, 0.5418, 0.1282], ["La", 0.3437, 0.2091, 0.5291], ["O", 0.2278, 0.9098, 0.4428], ["O", 0.4133, 0.8312, 0.6104], ["O", 0.3128, 0.4425, 0.3174], ["O", 0.3327, 0.5584, 0.715], ["N", 0.8171, 0.8298, 0.545], ["N", 0.4981, 0.077, 0.5626], ["Si", 0.9018, 0.0328, 0.2433], ["N", 0.9025, 0.5636, 0.9898], ["O", 0.0137, 0.4872, 0.799], ["La", 0.3525, 0.1936, 0.9654], ["N", 0.3063, 0.2387, 0.7508], ["O", 0.8824, 0.6634, 0.1961], ["O", 0.7216, 0.264, 0.653], ["O", 0.2753, 0.4095, 0.5397], ["O", 0.6008, 0.8334, 0.4179], ["O", 0.7258, 0.9125, 0.9367], ["Si", 0.2309, 0.4665, 0.4232], ["La", 0.2166, 0.0607, 0.2282], ["La", 0.5036, 0.2802, 0.2716], ["La", 0.0602, 0.021, 0.5002], ["O", 0.3889, 0.8647, 0.2237], ["O", 0.1936, 0.2177, 0.109], ["O", 0.7384, 0.5007, 0.1506], ["Si", 0.4101, 0.4459, 0.0082], ["O", 0.6745, 0.9594, 0.6913], ["La", 0.9048, 0.2511, 0.7319], ["La", 0.1472, 0.4103, 0.1133], ["O", 0.5884, 0.4569, 0.3172], ["O", 0.367, 0.0307, 0.079], ["O", 0.5025, 0.3504, 0.5614], ["O", 0.1416, 0.5969, 0.2059], ["O", 0.8015, 0.7045, 0.7866], ["O", 0.8791, 0.135, 0.1527], ["O", 0.4343, 0.6816, 0.3953], ["La", 0.7905, 0.8263, 0.3412], ["La", 0.8703, 0.7872, 0.0284], ["O", 0.9498, 0.4473, 0.194], ["O", 0.0584, 0.3242, 0.6144], ["O", 0.7946, 0.5166, 0.3634], ["La", 0.2351, 0.7694, 0.5811], ["O", 0.5427, 0.8976, 0.0496], ["O", 0.334, 0.8127, 0.0163], ["Si", 0.2283, 0.117, 0.7509], ["O", 0.6507, 0.2186, 0.1598], ["La", 0.9987, 0.6783, 0.7685], ["Si", 0.0502, 0.3033, 0.4786], ["O", 0.6419, 0.6687, 0.2826], ["Si", 0.6186, 0.8219, 0.9546], ["O", 0.6169, 0.5039, 0.6988], ["O", 0.114, 0.9899, 0.0726], ["O", 0.9854, 0.8462, 0.8836], ["O", 0.3043, 0.0298, 0.8332], ["La", 0.7025, 0.4139, 0.5194], ["O", 0.5416, 0.1594, 0.8863], ["O", 0.215, 0.6029, 0.4429], ["La", 0.201, 0.4095, 0.7457], ["O", 0.0262, 0.0411, 0.2977], ["La", 0.5528, 0.3123, 0.7514], ["O", 0.2014, 0.7426, 0.7919], ["O", 0.6185, 0.6251, 0.4988], ["O", 0.2195, 0.0624, 0.6256], ["O", 0.8483, 0.121, 0.881], ["O", 0.1354, 0.2015, 0.4425], ["La", 0.4829, 0.9804, 0.7337], ["La", 0.6878, 0.1055, 0.0057], ["La", 0.8097, 0.2886, 0.2642], ["La", 0.856, 0.9512, 0.76], ["O", 0.1052, 0.1164, 0.8162], ["La", 0.3159, 0.658, 0.2328], ["O", 0.5061, 0.4635, 0.9107], ["O", 0.8099, 0.0349, 0.3479], ["O", 0.3769, 0.1333, 0.3387], ["O", 0.101, 0.4153, 0.4049], ["Si", 0.5676, 0.7022, 0.3976], ["La", 0.7026, 0.0953, 0.5292], ["O", 0.289, 0.4109, 0.9459], ["La", 0.4419, 0.5326, 0.5635], ["N", 0.5454, 0.7768, 0.8415], ["O", 0.919, 0.293, 0.4413]]}, "structure_after_r2scan": {"lattice_angstrom": [[11.713, -0.18, 0.078], [-0.18, 12.087, -0.093], [0.078, -0.093, 11.722]], "sites_fractional": [["O", 0.3941, 0.5651, 0.0624], ["O", 0.683, 0.2547, 0.3837], ["Si", 0.6861, 0.5503, 0.2999], ["O", 0.8177, 0.3924, 0.8595], ["La", 0.6921, 0.5476, 0.882], ["Si", 0.406, 0.8986, 0.0882], ["N", 0.9861, 0.3364, 0.0184], ["La", 0.6642, 0.7563, 0.6645], ["O", 0.4335, 0.342, 0.0906], ["O", 0.9941, 0.6481, 0.5811], ["La", 0.4221, 0.9487, 0.425], ["O", 0.0467, 0.8535, 0.6311], ["Si", 0.9595, 0.7756, 0.5508], ["O", 0.8613, 0.9067, 0.1815], ["O", 0.9973, 0.7865, 0.4146], ["La", 0.0214, 0.1469, 0.9985], ["La", 0.3755, 0.659, 0.868], ["La", 0.1807, 0.8902, 0.9165], ["O", 0.6702, 0.7108, 0.015], ["La", 0.0124, 0.594, 0.3577], ["O", 0.9047, 0.0846, 0.6241], ["Si", 0.9328, 0.433, 0.934], ["Si", 0.8687, 0.5483, 0.1406], ["La", 0.3437, 0.2093, 0.5192], ["O", 0.228, 0.9165, 0.4448], ["O", 0.4027, 0.8457, 0.6103], ["O", 0.3231, 0.4515, 0.3079], ["O", 0.3408, 0.5514, 0.7059], ["N", 0.8276, 0.822, 0.5617], ["N", 0.4977, 0.0816, 0.5657], ["Si", 0.9022, 0.0211, 0.246], ["N", 0.8916, 0.5577, 0.9985], ["O", 0.0291, 0.4681, 0.8323], ["La", 0.3546, 0.1945, 0.9651], ["N", 0.3279, 0.2455, 0.7446], ["O", 0.8846, 0.671, 0.2014], ["O", 0.7261, 0.2553, 0.6457], ["O", 0.2778, 0.4045, 0.5275], ["O", 0.6039, 0.8519, 0.4115], ["O", 0.7253, 0.9028, 0.9317], ["Si", 0.2364, 0.466, 0.4141], ["La", 0.2196, 0.0558, 0.2202], ["La", 0.5139, 0.287, 0.2702], ["La", 0.0571, 0.0185, 0.4952], ["O", 0.3793, 0.8785, 0.222], ["O", 0.1944, 0.2132, 0.1066], ["O", 0.7331, 0.5052, 0.1738], ["Si", 0.4076, 0.4426, 0.006], ["O", 0.6741, 0.9608, 0.6889], ["La", 0.9099, 0.2492, 0.7321], ["La", 0.1446, 0.4053, 0.1275], ["O", 0.5906, 0.4649, 0.3494], ["O", 0.3625, 0.021, 0.058], ["O", 0.506, 0.339, 0.5472], ["O", 0.1477, 0.5942, 0.2019], ["O", 0.8012, 0.6876, 0.7929], ["O", 0.8799, 0.1211, 0.1574], ["O", 0.4216, 0.7101, 0.3946], ["La", 0.8005, 0.8129, 0.3534], ["La", 0.8618, 0.782, 0.0286], ["O", 0.9441, 0.4622, 0.2116], ["O", 0.0513, 0.3396, 0.6017], ["O", 0.7933, 0.5564, 0.3866], ["La", 0.2347, 0.7646, 0.5741], ["O", 0.5411, 0.8939, 0.0483], ["O", 0.3308, 0.8009, 0.0211], ["Si", 0.2245, 0.1414, 0.7466], ["O", 0.6549, 0.2242, 0.1424], ["La", 0.0, 0.6586, 0.7836], ["Si", 0.0458, 0.3084, 0.4658], ["O", 0.6296, 0.674, 0.2882], ["Si", 0.6136, 0.8156, 0.9523], ["O", 0.6238, 0.4927, 0.6866], ["O", 0.1109, 0.9878, 0.062], ["O", 0.9881, 0.8339, 0.8849], ["O", 0.2729, 0.0443, 0.8297], ["La", 0.7198, 0.3997, 0.5134], ["O", 0.5404, 0.1511, 0.8812], ["O", 0.2149, 0.597, 0.4409], ["La", 0.2062, 0.4048, 0.7396], ["O", 0.0322, 0.0245, 0.2895], ["La", 0.5482, 0.3022, 0.7402], ["O", 0.1993, 0.7271, 0.7952], ["O", 0.6011, 0.6546, 0.5062], ["O", 0.2039, 0.089, 0.6213], ["O", 0.8541, 0.1129, 0.8784], ["O", 0.1205, 0.2022, 0.4317], ["La", 0.4796, 0.9859, 0.7327], ["La", 0.6873, 0.0985, 0.9974], ["La", 0.8207, 0.2886, 0.2391], ["La", 0.8614, 0.9459, 0.7543], ["O", 0.1076, 0.1889, 0.8074], ["La", 0.3221, 0.6614, 0.2233], ["O", 0.502, 0.4504, 0.9024], ["O", 0.8233, 0.0206, 0.3627], ["O", 0.3828, 0.1389, 0.3291], ["O", 0.1077, 0.411, 0.3849], ["Si", 0.5572, 0.7248, 0.4006], ["La", 0.7044, 0.0908, 0.5271], ["O", 0.2807, 0.4094, 0.9508], ["La", 0.4565, 0.519, 0.5525], ["N", 0.5373, 0.7757, 0.8377], ["O", 0.913, 0.3091, 0.4277]]}, "run_times": ["r²SCAN and HSE06 on the channel's crystal in our DFT code (4 atoms): 11 s on 16 vCPUs (Intel Xeon).", "melt, quench and vibrations of the glass with PET-MAD, 6 runs (103 atoms): 1,411 to 2,425 s each on 4 vCPUs (AMD EPYC).", "r²SCAN relaxation of the glass in our DFT code, 6 runs (103 atoms): 121 to 479 s each on 16 vCPUs (AMD EPYC).", "levels of the glass in our DFT code, once with HSE06 and twice with dielectric-dependent PBE0, 6 runs (103 atoms): 259 to 692 s each on 16 vCPUs (AMD EPYC, Intel Xeon).", "melt and quench of the insulator on the channel with PET-MAD, 10 runs (279 atoms): 893 to 1,565 s each on 16 vCPUs (AMD EPYC, Intel Xeon).", "r²SCAN relaxation of the stack in our DFT code, 10 runs (369 atoms): 496 to 1,208 s each on 16 vCPUs (AMD EPYC, Intel Xeon)."]}